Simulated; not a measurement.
{"formula": "TiGeVO6", "space_group": "P4_2nm", "property": "Bader charges", "method": {"name": "r²SCAN+U (U = 1.4 eV on Ti and 1 eV on V), with Bader's analysis of the density", "program": "our DFT code", "known_error": "In our tests on over 100 crystals, our DFT code's and VASP's mean charges of an element differed by 0.01 e in the median, and by about 0.3 e at most, in perchlorates, where our DFT code's match a calculation with all the electrons."}, "notes": ["A Bader charge is not an oxidation state: in a salt it's usually smaller, and in an alloy it also counts how the atoms share the space.", "Our own script averages the atoms' charges, and gives any maximum of the density on a bond between two like atoms of a non-metal or metalloid to those atoms.", "The remaining notes are on the crystal's structure and ground state.", "r²SCAN+U can choose the wrong magnetic order, or give one to a crystal that really has none.", "A U can give moments to a compound with one d electron that really has none, as it does the metal SrVO₃, and VO₂, whose ions really pair."], "values": {"mean_charges_e": {"Ti": 2.43, "Ge": 2.57, "V": 2.26, "O": -1.21}, "mean_basin_volumes_Å3": {"Ti": 6.8, "Ge": 6.0, "V": 6.8, "O": 11.5}}, "structure": {"cell": {"a": 4.486, "c": 8.824}, "sites": [["Ti", "2a", 0, 0, 0], ["Ge", "2a", 0, 0, 0.3387], ["V", "2a", 0, 0, 0.6708], ["O", "4c", 0.1911, 0.1911, 0.5029], ["O", "4c", 0.1986, 0.1986, 0.1783], ["O", "4c", 0.2018, 0.2018, 0.8404]], "relaxed_in": "r²SCAN+U (U = 1.4 eV on Ti and 1 eV on V)", "starting_structure": "a calculated one from the Alexandria database"}, "ground_state": {"method": "r²SCAN+U", "program": "our DFT code", "energy_above_hull_meV_per_atom": 15, "magnetic_order": "antiferromagnetic"}, "run_times": {"this_property": ["Our DFT code, r²SCAN+U single point with Bader charges (18 atoms, 216 k-points, spin-polarised): 32 s on 16 vCPUs (AMD EPYC)."]}}